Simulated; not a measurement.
{"material": "amorphous In₆₃Zn₂₂Hf₈Sn₇ oxide", "family": "amorphous oxide semiconductors", "design": {"base": "In", "second": "Hf", "second_percent": 8, "third": "Sn", "third_percent": 7, "fourth": "Zn", "fourth_percent": 22}, "nominal_atomic_percent": {"Hf": 3.25, "In": 25.56, "O": 59.43, "Sn": 2.84, "Zn": 8.92}, "method": "One cell of this glass, which learned potentials quenched from the melt and DFT then relaxed. One cell's values scatter about the glass's. Springs kept the hot anions from pairing. So fast a quench leaves more disorder than a real glass has, and the composition may really crystallise or unmix. VASP then calculated the cells in r²SCAN+rVV10 at one k-point, without spin. A cell counts as relaxed if no force is over 0.15 eV/Å. A learned potential proposes how the ions follow a strain or a field, and directions in which it slides are pinned. That can leave one cell's modulus a fifth too high. The moduli are Voigt's averages, an upper bound. Neighbours are counted within 1.32 times the cation's usual distance to its three nearest anions, and their means are over the cations. The mean bond length averages each kind of bond's median. The formation energy is from the elements' crystals and molecules, whose runs had their own cutoff and k-meshes, with no correction. The electrons' responses are plain r²SCAN's. ε∞ is from our DFT code, by perturbation theory on a 3×3×3 mesh, with the cells as VASP had relaxed them. The ions' part of κ is VASP's, with Born charges from a finite field at one k-point. The spectrum is VASP's, of independent electrons on a 3×3×3 mesh, with the empty bands raised by HSE06's shift. Tauc's line is fitted where α is 30,000 to 200,000 per cm, and no gap is given where it ends well below the cells' lowest transitions. The index is at 633 nm, from our DFT code's ε∞, with that spectrum's dispersion.", "check_against_measurements": {"summary": "Against measurements on dense films and bulk glasses of oxides and oxynitrides, this method's mean error, and its root-mean-square error in a change, were: density 1% low and 5% (45 cases); Young's modulus 18% low and 21% (29 cases); index 1% high and 3% (34 cases); dielectric constant κ 3% low and 37% (76 cases); Tauc gap 13% low and 23% (31 cases, and 1 with no value). Over amorphous materials of all sorts, they were 1% high and 2% for 50 bond lengths, and 1% high and 13% for 53 coordination numbers. No formation energy or thermal conductivity was compared. Those cases had ε∞ from VASP's finite field at one k-point, so the index and κ with our DFT code's ε∞ haven't been compared with measurements.", "properties": {"density": {"bar": "met", "least_change_taken_as_resolved": "12%"}, "Young's modulus": {"bar": "missed, with an error in a change of 21% (23% among films), against a bar of 11% and 64% for predicting no change", "least_change_taken_as_resolved": "26%"}, "refractive index": {"bar": "missed, with an error in a change of 4.1% among films, against a bar of 3.5% and 19% for predicting no change", "least_change_taken_as_resolved": "7%"}, "dielectric constant κ": {"bar": "missed, with an error in a change of 37% (45% among films), against a bar of 15% and 90% for predicting no change", "least_change_taken_as_resolved": "57%"}, "mean bond length": {"bar": "missed, with an error in a change of 2.7% among films, against a bar of 2% and 22% for predicting no change", "least_change_taken_as_resolved": "4%"}, "mean coordination number": {"bar": "missed, with an error in a change of 13% (15% among films), against a bar of 10% and 69% for predicting no change", "least_change_taken_as_resolved": "17%"}}}, "atoms_in_the_cell": {"Hf": 3, "In": 26, "O": 60, "Sn": 3, "Zn": 9}, "density_g_per_cm3": 7.06, "youngs_modulus_gpa": 126.72, "mean_coordination": 5.61, "mean_bond_length_angstrom": 2.132, "formation_energy_ev_per_atom": -1.933, "static_dielectric_constant": 16.394, "refractive_index": 2.17, "bulk_modulus_gpa": 122.941, "shear_modulus_gpa": 47.703, "electronic_dielectric_constant": 4.473, "hse06_gap_between_levels_at_gamma_ev": 2.385, "failures": [], "structure_from_the_learned_potential": {"cubic_cell_side_angstrom": 10.864, "positions_angstrom": {"Hf": [[2.287, 0.208, 7.986], [7.867, 1.092, 6.128], [8.579, 4.832, 2.131]], "In": [[5.186, 8.922, 6.172], [0.72, 5.523, 1.275], [0.081, 0.27, 0.194], [1.169, 8.331, 3.268], [7.451, 9.742, 4.01], [4.848, 1.892, 5.564], [0.129, 5.582, 6.86], [6.013, 2.262, 2.764], [3.696, 7.49, 1.25], [4.761, 5.683, 6.405], [8.313, 2.13, 10.769], [0.693, 8.15, 9.378], [10.547, 2.371, 7.645], [8.935, 5.336, 9.778], [9.323, 8.096, 1.011], [3.162, 6.008, 9.246], [2.142, 7.992, 6.297], [0.841, 3.251, 10.168], [0.326, 3.151, 4.262], [6.052, 7.567, 9.415], [10.317, 9.77, 6.348], [7.075, 10.099, 0.822], [3.296, 5.192, 3.65], [5.605, 4.756, 0.897], [7.884, 4.224, 5.25], [2.629, 2.136, 2.255]], "O": [[1.579, 6.626, 7.93], [9.903, 6.452, 2.489], [2.052, 6.644, 2.391], [2.073, 4.851, 10.683], [10.644, 9.409, 2.17], [7.578, 5.773, 0.62], [9.348, 3.736, 3.698], [7.29, 3.253, 1.501], [10.48, 4.42, 8.586], [1.113, 1.937, 0.889], [7.774, 3.585, 9.359], [5.395, 8.885, 3.881], [4.495, 7.2, 7.928], [6.706, 2.448, 4.703], [8.752, 0.003, 7.511], [4.422, 3.468, 2.262], [3.373, 9.724, 6.547], [0.922, 1.285, 3.608], [0.877, 3.738, 6.158], [9.059, 5.838, 5.989], [6.329, 7.176, 5.71], [8.948, 0.309, 4.576], [7.537, 6.357, 8.533], [3.829, 0.951, 3.837], [3.948, 3.928, 5.263], [0.624, 6.863, 5.146], [10.09, 1.77, 9.67], [3.888, 0.776, 1.161], [9.972, 4.169, 0.675], [1.675, 4.022, 2.904], [6.599, 9.049, 7.864], [6.356, 0.247, 2.569], [9.009, 0.607, 1.262], [1.135, 9.307, 7.705], [4.822, 6.158, 2.453], [1.736, 2.283, 8.521], [4.031, 4.386, 8.017], [10.433, 6.741, 10.62], [2.582, 7.908, 10.348], [3.494, 6.778, 5.156], [7.323, 5.486, 3.597], [5.137, 3.304, 10.241], [6.729, 0.737, 10.243], [1.104, 9.51, 4.949], [9.634, 8.134, 7.739], [8.928, 2.754, 6.394], [6.15, 1.781, 7.436], [4.999, 9.218, 0.79], [1.738, 10.596, 9.898], [10.113, 9.414, 10.279], [7.717, 8.616, 2.286], [2.828, 9.199, 2.332], [3.093, 1.468, 6.458], [4.182, 0.162, 9.028], [4.823, 6.317, 10.586], [8.759, 8.498, 5.217], [0.562, 0.72, 6.659], [7.641, 8.605, 10.357], [6.45, 4.507, 6.753], [6.256, 10.75, 5.598]], "Sn": [[7.993, 7.378, 6.853], [4.458, 10.254, 2.631], [5.998, 3.564, 8.445]], "Zn": [[8.685, 9.502, 8.927], [3.386, 9.914, 10.595], [6.175, 7.062, 3.558], [2.001, 0.421, 5.055], [10.121, 0.3, 2.982], [4.763, 1.455, 10.456], [6.054, 0.019, 8.454], [9.68, 6.927, 4.371], [2.659, 3.323, 7.009]]}}, "structure_relaxed_by_dft": {"cubic_cell_side_angstrom": 10.846, "positions_angstrom": {"Hf": [[2.291, 0.198, 7.977], [7.845, 1.11, 6.112], [8.585, 4.813, 2.126]], "In": [[5.167, 8.908, 6.148], [0.732, 5.506, 1.283], [0.08, 0.245, 0.212], [1.165, 8.319, 3.255], [7.434, 9.733, 4.006], [4.835, 1.885, 5.558], [0.115, 5.571, 6.854], [6.006, 2.264, 2.755], [3.695, 7.474, 1.241], [4.751, 5.679, 6.393], [8.299, 2.12, 10.747], [0.688, 8.139, 9.36], [10.527, 2.357, 7.637], [8.927, 5.336, 9.757], [9.303, 8.07, 1.007], [3.146, 5.996, 9.233], [2.133, 7.971, 6.282], [0.827, 3.232, 10.162], [0.331, 3.141, 4.276], [6.031, 7.57, 9.405], [10.288, 9.755, 6.333], [7.07, 10.088, 0.826], [3.298, 5.183, 3.636], [5.62, 4.764, 0.899], [7.861, 4.228, 5.237], [2.623, 2.133, 2.257]], "O": [[1.573, 6.606, 7.916], [9.898, 6.452, 2.483], [2.061, 6.636, 2.388], [2.075, 4.828, 10.669], [10.644, 9.408, 2.133], [7.585, 5.785, 0.622], [9.344, 3.735, 3.697], [7.288, 3.251, 1.495], [10.468, 4.409, 8.577], [1.118, 1.912, 0.889], [7.776, 3.585, 9.345], [5.375, 8.878, 3.873], [4.476, 7.2, 7.913], [6.698, 2.448, 4.694], [8.727, 0.009, 7.498], [4.407, 3.464, 2.252], [3.356, 9.716, 6.524], [0.927, 1.285, 3.605], [0.883, 3.733, 6.164], [9.035, 5.834, 5.982], [6.313, 7.16, 5.686], [8.936, 0.311, 4.57], [7.505, 6.343, 8.526], [3.817, 0.951, 3.833], [3.952, 3.926, 5.245], [0.621, 6.84, 5.135], [10.07, 1.741, 9.657], [3.88, 0.773, 1.154], [9.975, 4.145, 0.678], [1.665, 4.02, 2.906], [6.594, 9.024, 7.832], [6.347, 0.249, 2.566], [8.981, 0.6, 1.269], [1.132, 9.291, 7.686], [4.82, 6.149, 2.442], [1.739, 2.259, 8.526], [4.026, 4.383, 8.011], [10.429, 6.722, 10.604], [2.572, 7.882, 10.333], [3.488, 6.774, 5.138], [7.31, 5.47, 3.575], [5.152, 3.309, 10.232], [6.714, 0.732, 10.221], [1.085, 9.492, 4.932], [9.613, 8.116, 7.734], [8.923, 2.761, 6.375], [6.151, 1.787, 7.428], [5.0, 9.193, 0.782], [1.725, 10.552, 9.884], [10.084, 9.389, 10.261], [7.702, 8.587, 2.294], [2.821, 9.186, 2.324], [3.084, 1.467, 6.455], [4.178, 0.172, 9.01], [4.818, 6.299, 10.557], [8.737, 8.493, 5.214], [0.558, 0.714, 6.646], [7.621, 8.596, 10.342], [6.443, 4.513, 6.745], [6.232, 10.746, 5.59]], "Sn": [[7.965, 7.37, 6.85], [4.448, 10.242, 2.627], [5.999, 3.569, 8.434]], "Zn": [[8.662, 9.504, 8.916], [3.382, 9.905, 10.591], [6.182, 7.06, 3.533], [2.0, 0.411, 5.051], [10.111, 0.303, 2.987], [4.751, 1.466, 10.435], [6.05, 0.015, 8.434], [9.656, 6.921, 4.364], [2.654, 3.319, 7.015]]}}, "run_times": ["r²SCAN response to a field in our DFT code, 4 runs (101 to 104 atoms): 30 to 35 s each on one H100."]}